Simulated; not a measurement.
{"formula": "Y2AgSi2", "space_group": "P4/mbm", "property": "optical response and colour of a metal", "method": {"name": "r²SCAN", "program": "dft", "known_error": "In our tests on 21 metals, its reflectance near 633 nm missed the measured one by 4 percentage points in the median, but by 19 to 28 in copper, TiN and AuAl₂, and in an earlier test by 38 in VN."}, "notes": ["The spectrum is that of independent particles, without local fields or spin–orbit coupling. The free electrons' damping isn't calculated, but taken as 0.1 eV. The transitions between bands are smeared by 0.1 eV, and their lifetimes, which would smooth peaks and dips, are left out.", "A reflectance is a flat surface's at normal incidence, and the colour is that of its mirror reflection in daylight. They and ε are means over polarisations. The film is free-standing and has that mean ε, and the sunlight is AM1.5G. The sphere is far smaller than the wavelength, and a value for a range is a mean over photon energy. The dip is the lowest clear local minimum from 390 to 750 nm, and its place is only rough.", "r²SCAN puts the filled d bands of Ag too high, so any transitions from them begin too low, in a true metal by some tenths of an eV.", "The lowest plasmon is taken as the first energy at which ε₁ rises through zero with an ε₂ under 2, or under 5 if that zero is sharp. The strongest peak of energy loss can lie far higher. Over 8 eV ε₁ often grazes zero, so the plasmon can be many eV wide, and another zero could have counted. Its energy hasn't been tested against measurement."], "values": {"unscreened_plasma_energy_of_free_electrons_eV": 3.6, "least_unscreened_plasma_energy_over_polarisations_eV": 3.29, "polarisation_of_plasmon_and_onset": "across c", "lowest_plasmon_eV": 14.7, "interband_onset_eV": null, "reflectance_percent": {"450 nm": 46, "550 nm": 41, "633 nm": 42, "650 nm": 41}, "permittivity_at_633_nm": {"ε1": 6.5, "ε2": 13}, "dip_in_reflectance": {"wavelength_nm": 700, "reflectance_percent": 38}, "interband_ε2": {"0.5 eV": 31, "0.75 eV": 27, "1 eV": 22, "1.25 eV": 18, "1.5 eV": 14, "2 eV": 14, "3 eV": 13, "5 eV": 8.6}, "colour_CIELAB": {"L*": 71, "a*": 2, "b*": -4, "C*": 4}, "sunlight_absorbed_by_an_opaque_piece_percent": 52, "daylight_through_a_10_nm_film_percent": 32, "width_of_hyperbolic_range_eV": 0.0, "absorption_of_a_small_sphere_in_water_um2_per_um3": {"400 to 700 nm": 13, "700 to 1350 nm": 8.2}, "mean_interband_ε2_from_800_to_2500_nm": 23}, "structure": {"cell": {"a": 6.994, "c": 4.266}, "sites": [["Y", "4g", 0.1766, 0.6766, 0], ["Ag", "2b", 0, 0, 0.5], ["Si", "4h", 0.3797, 0.8797, 0.5]], "relaxed_in": "r²SCAN", "starting_structure": "a calculated one from the Open Quantum Materials Database"}, "ground_state": {"method": "r²SCAN", "program": "dft", "energy_above_hull_meV_per_atom": 38, "magnetic_order": "none"}, "notes_on_the_results": {"notes": ["The free electrons' plasma energy is 3.60 eV (3.7 across c and 3.3 along c). The plasmon is given for light polarised across c, where the crystal conducts best. That polarisation's ε₁ first rises through zero at 1.61 eV, but with an ε₂ of 14 that is too damped to count as a plasmon. The lowest zero that is sharp, or has little loss, is the plasmon at 14.70 eV.", "Up to 8 eV, the mean ε₂ of the transitions between bands has a local peak of 16 at 2.8 eV. For light polarised across c, the ε₂ of the transitions between bands is already over 1 at 0.3 eV, the lowest energy that is looked at, so no onset is given. A clear window, in which it stays under 1 just above the plasmon, is looked for only where the plasmon lies under 5 eV.", "At 633 nm, depending on the polarisation, it reflects 45% across c and 36% along c, a contrast of 9 points.", "Between 0.5 and 5 eV, a small sphere of it in water absorbs with its most prominent peak at 1.64 eV, where its cross-section for each volume is 11 μm² per μm³ and ε is 0.80 + 13i for the polarisation that absorbs most. By 5 eV that cross-section has risen further, to 58. The sphere's plasmon needs ε₁ near −3.5 and a small ε₂.", "From 3.40 eV to 4.80 eV, ε₁ is negative for one polarisation and positive for another, and that is the widest of several such stretches. But to count as hyperbolic it has to be larger in size than ε₂ in both, and no such range is 0.05 eV wide. Within that stretch it comes nearest at 4.48 eV, where ε is −1.5 + 8.7i across c and 2.3 + 12i along c."]}, "run_times": {"this_property": ["r²SCAN single point with independent-particle optics (10 atoms, 300 k-points, 150-point k-mesh for the optics, 130 bands, k·p interpolation between the k-points): 57 s on 4 vCPUs (AMD EPYC)."]}}